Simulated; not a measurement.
{"formula": "MnIrAl2", "space_group": "I4/mmm", "property": "electric field gradients and quadrupole couplings", "method": {"name": "r²SCAN", "program": "dft", "known_error": "These runs use the DFT code's usual PAW data, as the ground state did."}, "notes": ["The gradients are for atoms at rest. Vzz is the tensor's principal value of largest size. A coupling is the size of eQVzz/h, for the isotope's tabulated quadrupole moment Q (Stone, IAEA, INDC(NDS)-0833, 2021).", "Spin–orbit coupling is left out, which can move the gradients at and beside Ir. In our tests it moved some heavy elements' by next to nothing, and Bi's in Bi₂Se₃ by over half.", "The gradients are those of the magnetic state, whose order, uneven filling of the orbitals or slight distortion can give a site a gradient or an asymmetry that the structure's symmetry forbids. Where it makes a site's atoms differ, the largest is given. An NQR line leaves out the hyperfine field of that order, which would split it.", "The remaining notes are on the crystal's structure and ground state.", "r²SCAN can give a metal moments that are too large, or that the real one lacks, and can choose the wrong order."], "caution": "Some of these results are doubtful; see the notes after them.", "values": {"sites": {"Mn": {"Vzz_1e21_V_per_m2": 4.75, "asymmetry": 0.0, "isotope": "55Mn", "quadrupole_coupling_size_MHz": 37.9, "highest_NQR_line_MHz": 11.4}, "Ir": {"Vzz_1e21_V_per_m2": 17.3, "asymmetry": 0.0, "Vzz_axis": "along c", "isotope": "191Ir", "quadrupole_coupling_size_MHz": 341, "highest_NQR_line_MHz": 171}, "Al": {"Vzz_1e21_V_per_m2": -0.49, "asymmetry": 0.0, "isotope": "27Al", "quadrupole_coupling_size_MHz": 1.75, "highest_NQR_line_MHz": 0.526}}}, "structure": {"cell": {"a": 4.049, "c": 6.674}, "sites": [["Mn", "2a", 0, 0, 0], ["Ir", "2b", 0, 0, 0.5], ["Al", "4d", 0, 0.5, 0.25]], "relaxed_in": "r²SCAN", "starting_structure": "a calculated one from the Alexandria database"}, "ground_state": {"method": "r²SCAN", "program": "dft", "energy_above_hull_meV_per_atom": 29, "magnetic_order": "antiferromagnetic"}, "notes_on_the_results": {"notes": ["By Löwdin's projections in the DFT code, Ir's d orbitals hold 8.18 electrons, and dxy + dx²−y² − (dxz + dyz)/2 − dz² is +0.08, with z along the axis of Vzz. These counts move charge from anions to cations, so they compare only between sites with like neighbours, and to about 0.03 electron. A positive imbalance makes Vzz more positive, but uneven p orbitals, which aren't counted, often outweigh it.", "The gradient at Ir is less sure than the known error says.", "At Mn and Al, a coarser mesh of k-points may change the gradient by up to a quarter, or by 0.04 × 10²¹ V/m² where it is small.", "The remaining notes are on the crystal's structure and ground state.", "The crystal's relaxation began in space group Fm-3m with 4 atoms in the primitive cell, and didn't keep that symmetry."]}, "run_times": {"this_property": ["r²SCAN single point with electric field gradients (8 atoms, 3,528 k-points, spin-polarised): 48 s on 4 vCPUs (Intel Xeon).", "r²SCAN single point with electric field gradients on a coarser k-mesh as a check (8 atoms, 1,690 k-points, spin-polarised): 50 s on 4 vCPUs (Intel Xeon).", "r²SCAN single point (8 atoms, 810 k-points, spin-polarised): 18 s on 4 vCPUs (AMD EPYC).", "Together these used 7.7 vCPU-minutes."]}}